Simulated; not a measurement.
{"formula": "MoTeO6", "space_group": "R-3", "property": "point defect", "of": {"defect": "Te on Mo's site"}, "method": {"name": "r²SCAN supercell at one k-point, searched from several starting structures in PBEsol, relaxed in VASP, given its energies by single points in our DFT code, corrected for its size, and set against HSE06's band edges", "program": "VASP 6.6.1 for the supercells' structures, with our DFT code for their energies, our DFT code for the band edges and the permittivity, and pydefect 0.10.1 for the correction", "known_error": "This sort of defect wasn't checked systematically, but donors' levels deeper than 0.1 eV were 0.4 eV from measured ones on average, and anion vacancies' 0.6 eV; formation energies were 0.5 eV off for Schottky and Frenkel pairs, nearly all in halides, and a like calculation of neutral oxygen vacancies was 0.8 eV off. All those tests but the oxygen vacancies' had VASP's energies for the supercells, and not our DFT code's. The cells weren't relaxed again in our DFT code, which would usually change the energies only slightly."}, "notes": ["Charges from +2 to −2 were calculated, in a supercell of 64 atoms whose images lie 10.1 Å apart. There, at one mean-value k-point, away from Γ, VASP relaxed 17 defect structures with PBEsol, and then, with r²SCAN, the best at each charge that the defect held. A relaxation stops, often at its first step in the second functional, once it is predicted to gain under 4 meV more in the first or 8 meV in the second, and that gain is counted. One that runs out of steps may have up to 50 meV left. The size correction (after Kumagai and Oba) uses a static permittivity of 50 to 61 by axis.", "An electron that might trap itself beside it wasn't sought. This Te has no valence electron left to give once the defect's charge is 0, so at +2 the further holes are on the host's atoms. Only the nearest neighbours are listed, so longer bonds may be left out. In such a compound of Mo, HSE06's gap may be too wide as well as too narrow, and the levels' depths err with it. The edges' error also passes into the formation energies of charged states, and of those with a shallow or localised carrier.", "The remaining notes are on the crystal's structure and ground state.", "The gap in r²SCAN is typically 20 to 30% too narrow, by our tests."], "caution": "Some of these results are doubtful; see the notes after them.", "values": {"host_band_gap_eV": 2.87, "stable_charges": [0], "further_charges_may_be_stable": true, "transition_levels": [], "formation_energy_with_fermi_level_at_valence_band_top_eV": {"0": -0.45}, "formation_energy_with_fermi_level_in_mid_gap_eV": -0.45, "growth_for_these_energies": {"chemical_potentials_from_elements_at_0_K_eV": {"Te": -2.39, "Mo": -6.94}, "in_equilibrium_with": ["the phases into which the crystal would decompose, in its place", "solid MoO₃ from the Materials Project", "solid TeO₃ from the Materials Project", "solid Te₂O₅ from the Materials Project"]}}, "structure": {"cell": {"a": 5.05, "c": 13.12}, "sites": [["Mo", "3a", 0, 0, 0], ["Te", "3b", 0, 0, 0.5], ["O", "18f", -0.0002, 0.3927, 0.2506]], "relaxed_in": "r²SCAN", "starting_structure": "a calculated one from the Alexandria database"}, "ground_state": {"method": "r²SCAN", "program": "our DFT code", "energy_above_hull_meV_per_atom": 56, "magnetic_order": "none"}, "notes_on_the_results": {"notes": ["Its formation energy is below zero at every Fermi level, so either the crystal takes up this defect in bulk, or a competing phase that would limit it isn't listed.", "Aligned by the mean electrostatic potential, HSE06's valence-band top lies 0.76 eV below r²SCAN's, and its conduction-band bottom 0.16 eV above r²SCAN's, whose gap is 1.95 eV with the supercell's settings. These values leave out spin–orbit coupling, which hardly changes the ground state's gap. Unless it is said below, a deep level stays put while those edges move, so its depth changes by that edge's shift.", "The formation energies and levels are from single points in our DFT code with r²SCAN, at the same k-point, on the structures that VASP relaxed: the perfect cell's and the defect's at charges of +2, 0 and −2, and also as the trapped hole distorts it. The elements' energies are our DFT code's too, as the chemical potentials are. The structures, the spins, the orbitals that decide which states count and the relaxation that follows a capture are VASP's. So are r²SCAN's own gap and band edges above, and the energy by which the perfect crystal traps a carrier, which therefore compares only roughly with the energies here.", "The charges' crossing (+2/0) lies 0.21 eV above the valence-band top.", "At a charge of 0, it has 6 O at 1.92 Å, where Mo had 6 O at 1.90 Å. At a charge of +2, it has 6 O at 1.84 to 2.07 Å, where Mo had 6 O at 1.90 Å, and lies 0.3 Å off the site, and one O atom has moved 0.9 Å off its site, and two O have formed a bond of 1.57 Å. At a charge of −2, it has 6 O at 1.89 to 1.93 Å, where Mo had 6 O at 1.90 Å. At a charge of +1 the defect has the localised hole. 64% of its orbital is on one O, with 6% on another O nearby. The first O's 2 bonds to Te, of 1.92 Å, lengthen by 0.09 Å.", "By these energies the crystal can't form from O₂ at 1000 K and 1 bar (−1.10 eV for O), so, of the growths that its competing phases allow, the one that needs the least of that gas is taken, whether or not it is the best. These energies put the crystal 56 meV per atom above its competing phases of other formulas, so it is taken as level with them, which narrows the chemical potentials' range or fixes them.", "The following capture's numbers are only for information, and aren't settled, since the energy of one of its two charges isn't. At a charge of +1 the defect can capture an electron from the conduction-band bottom, which frees 2.54 eV. The atoms then move, by 2.0 amu^½ Å in mass-weighted distance, and give 0.85 eV to phonons, so the emission peaks at 1.70 eV. Of that relaxation, 0.29 eV is the correction for the cell's size, mostly for the ions' polarisation beyond it. The motion and its forces are only those within the cell. By the forces that set off that motion, the phonons' mean energy is 57 meV, and so the Huang–Rhys factor is 15. That makes the band 0.52 eV wide at half its height in the cold, and 0.58 eV at 300 K. The two states' parabolas cross 0.85 eV up, which is the classical barrier to capture without light. Any error in HSE06's gap passes into these energies.", "These further numbers aren't settled. With a calculated band mass of 8.8 free-electron masses, a hydrogen-like model would bind the hole at a charge of −1 by roughly 0.17 eV, though it doesn't hold for so tight an orbit.", "At a charge of −2, but for the move of the conduction-band bottom to HSE06's, electrons are bound hardly more deeply than in the perfect crystal, if at all, and may lie on the host. So that charge isn't counted. A hole traps itself beside it by 0.33 eV, and in the perfect crystal by 0.51 eV, both by VASP, so the defect hardly binds it, and the energy and levels at a charge of +1 aren't counted. Whether a charge more positive than 0 is stable isn't known, since that turns on an energy that this method can't give. Whether a charge more negative than 0 is stable isn't known, since that turns on an energy that this method can't give.", "These numbers aren't settled, and are only for information. With the Fermi level at the valence-band top, the formation energy came out at −0.87 eV at a charge of +2, −0.78 eV at +1 and 5.07 eV at −2. A localised carrier's energy is from an orbital of the distorted cell without it, and moves with its band edge from r²SCAN to HSE06. Counted from the valence-band top, the runs put the level (+2/+1) at 0.08 eV, the level (+1/0) at 0.33 eV and the level (0/−2) at 2.76 eV.", "No growth is in equilibrium with so unstable a crystal. Its own atoms' chemical potentials are on average 0.06 eV higher than those that are used, and one element's may be many times that, which would shift the formation energies, but not the levels."]}, "run_times": {"this_property": ["Our DFT code, r²SCAN single point (8 atoms, 98 k-points): 6 s on 4 vCPUs (Intel Xeon).", "Our DFT code, HSE06 single point with band energies (8 atoms, 98 k-points, bands at 3 k-points): 28 s on 16 vCPUs (Intel Xeon).", "Our DFT code, r²SCAN single point with band energies (8 atoms, 6×6×6 k-mesh, bands at 4 k-points): 7 s on 4 vCPUs (Intel Xeon).", "Our DFT code, r²SCAN DFPT Γ-point phonons, permittivity and Born charges with their ground state (8 atoms, 162 k-points, further k-points of its own for the field's response): 69 s on 16 vCPUs (Intel Xeon).", "pydefect, finite-size charge corrections, 20 runs: 2 to 3 s each on 4 vCPUs, summing to 44 s.", "Our DFT code, r²SCAN single point, 5 runs (64 atoms, 1 k-point): from 20 s to 97 s (charged cell) on 4 vCPUs (Intel Xeon), summing to 6.4 min.", "Our DFT code, r²SCAN single point with band energies (8 atoms, 6×6×6 k-mesh, bands at 18 k-points): 8 s on 4 vCPUs (Intel Xeon).", "Its runs, timed or not, include those on the perfect crystal, and any on an element, but not those behind its hull of competing phases."]}}